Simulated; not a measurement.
{"formula": "CoAl", "space_group": "Pm-3m", "property": "the elastic constants, and the bulk, shear and Young's moduli", "method": {"name": "small strains, starting from the crystal as relaxed in r²SCAN+D3", "program": "our DFT code", "run_in": "r²SCAN+D3", "as_run": ["Our DFT code strained the relaxed crystal, in r²SCAN+D3."], "in_general": "The cell is strained slightly along each independent direction, its atoms are relaxed, and the elastic constants are read from the stresses, in the ground state's own method and magnetic order. The moduli are Hill's means for a dense polycrystal at 0 K. They say how a perfect crystal gives at first, and nothing of when it yields or breaks. Our DFT code, VASP or ABINIT gives the forces and stresses, and our own scripts fit the constants to them. Outside our DFT code they also relax the atoms, and they correct VASP's stress for its cutoff."}, "notes": ["Our DFT code strained the relaxed crystal, in r²SCAN+D3."], "structure": {"cell": {"a": 2.818}, "sites": [["Co", "1a", 0, 0, 0], ["Al", "1b", 0.5, 0.5, 0.5]], "relaxed_in": "r²SCAN+D3", "starting_structure": "a calculated one from the Open Quantum Materials Database"}, "values": {"bulk_modulus_in_GPa": 186, "shear_modulus_in_GPa": 143, "Young's_modulus_in_GPa": 342}, "notes_on_the_results": {"notes": ["Elastic constants in GPa (atoms relaxed under strains of about 2%, averaged over magnetic domains): C₁₁ = 338, C₁₂ = 110, C₄₄ = 167.", "A polycrystal, by Hill's mean: bulk modulus 186 GPa, shear modulus 143 GPa, Young's modulus 342 GPa, Poisson's ratio 0.19."]}, "run_times": {"this_calculation": ["Our DFT code, r²SCAN+D3 relaxation in a fixed cell for the elastic constants, 6 runs (4 atoms, 9,386 k-points, spin-polarised, 1 step): 14 to 90 s each on 16 vCPUs, summing to 4.9 min."]}}